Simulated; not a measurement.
{"formula": "Rb3In2I5", "space_group": "C2/m", "property": "electric field gradients and quadrupole couplings", "method": {"name": "r²SCAN+rVV10", "program": "dft", "known_error": "In our tests on 74 crystals, 83 quadrupole couplings of various elements lay typically 10% from the measured ones, and within 25% four times in five, though small ones can be far off."}, "notes": ["The gradients are for atoms at rest. Vzz is the tensor's principal value of largest size. A coupling is the size of eQVzz/h, for the isotope's tabulated quadrupole moment Q (Stone, IAEA, INDC(NDS)-0833, 2021). A site's number counts its element's sites in the structure's order.", "Spin–orbit coupling is left out, which can move the gradients at and beside In and I. In our tests it moved some heavy elements' by next to nothing, and Bi's in Bi₂Se₃ by over half.", "The remaining notes are on the crystal's structure and ground state.", "The gap of a halide in r²SCAN+rVV10 is typically 25 to 35% too narrow, by our tests."], "caution": "Some of these results are doubtful; see the notes after them.", "values": {"sites": {"Rb1": {"Vzz_1e21_V_per_m2": -0.86, "asymmetry": 0.95, "isotope": "87Rb", "quadrupole_coupling_size_MHz": 2.78, "highest_NQR_line_MHz": 1.59}, "Rb2": {"Vzz_1e21_V_per_m2": 0.25, "asymmetry": 0.87, "isotope": "87Rb", "quadrupole_coupling_size_MHz": 0.82, "highest_NQR_line_MHz": 0.459}, "In": {"Vzz_1e21_V_per_m2": 0.66, "asymmetry": 0.7, "isotope": "115In", "quadrupole_coupling_size_MHz": 12.2, "highest_NQR_line_MHz": 1.95}, "I1": {"Vzz_1e21_V_per_m2": -10.8, "asymmetry": 0.23, "Vzz_axis": "towards a neighbouring Rb", "isotope": "127I", "quadrupole_coupling_size_MHz": 180, "highest_NQR_line_MHz": 53.4}, "I2": {"Vzz_1e21_V_per_m2": -0.84, "asymmetry": 0.7, "Vzz_axis": "at 80° to its shortest bond (to In)", "isotope": "127I", "quadrupole_coupling_size_MHz": 13.9, "highest_NQR_line_MHz": 3.86}, "I3": {"Vzz_1e21_V_per_m2": 5.85, "asymmetry": 0.23, "Vzz_axis": "along its bonds to In and Rb", "isotope": "127I", "quadrupole_coupling_size_MHz": 97.3, "highest_NQR_line_MHz": 28.9}}}, "structure": {"cell": {"a": 16.744, "b": 5.066, "c": 12.302, "beta": 119.23}, "sites": [["Rb", "2a", 0, 0, 0], ["Rb", "4i", 0.2049, 0, 0.7951], ["In", "4i", 0.4029, 0, 0.5951], ["I", "2c", 0, 0, 0.5], ["I", "4i", 0.1949, 0, 0.3129], ["I", "4i", 0.4023, 0, 0.1092]], "relaxed_in": "r²SCAN+rVV10", "starting_structure": "a calculated one from the Alexandria database"}, "ground_state": {"method": "r²SCAN+rVV10", "program": "dft", "energy_above_hull_meV_per_atom": 35, "magnetic_order": "none"}, "notes_on_the_results": {"notes": ["By Löwdin's projections, I1's p orbital along the axis of Vzz holds 1.90 electrons, and the two across it 1.75 each on average; I2's p orbital along the axis of Vzz holds 1.84 electrons, and the two across it 1.82 each on average; I3's p orbital along the axis of Vzz holds 1.83 electrons, and the two across it 1.91 each on average. These counts move charge from anions to cations, so they compare only between sites with like neighbours, and to about 0.03 electron. In our tests an imbalance of under 0.2 electron followed the gradient poorly.", "Where the asymmetry is near 1, Vzz's sign and axis say little."]}, "run_times": {"this_property": ["r²SCAN+rVV10 single point with electric field gradients (10 atoms, 108 k-points): 12 s on 16 vCPUs (Intel Xeon).", "r²SCAN+rVV10 single point (10 atoms, 108 k-points): 23 s on 16 vCPUs (AMD EPYC).", "Together these used 9.3 vCPU-minutes."]}}